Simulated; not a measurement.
{"formula": "Sc2HfRu3", "space_group": "P4/mmm", "property": "Mössbauer parameters", "of": {"nucleus": "99Ru"}, "method": {"name": "r²SCAN", "program": "dft", "known_error": "In our tests its isomer shifts missed 11 measured ones by 0.06 mm/s on average, of a range of 1.9."}, "notes": ["The parameters are for atoms at rest. Velocities are for the γ ray of 89.4 keV. The coupling is eQVzz, for the excited level's tabulated quadrupole moment Q of +231 mb (Stone, IAEA, INDC(NDS)-0833, 2021). A site's number counts its element's sites in the structure's order.", "The isomer shift is against Ru metal, from the density at the nucleus by a straight line that is fitted to the measured shifts of 11 sites. Four of those are complex ions, which we calculated in salts of our own choice. We haven't compared this nucleus's calculated couplings with measured ones.", "Spin–orbit coupling is left out, which can move the gradients at and beside Hf. In our tests it moved some heavy elements' by next to nothing, and Bi's in Bi₂Se₃ by over half."], "values": {"sites": {"Ru1": {"isomer_shift_mm_per_s": -0.12, "quadrupole_coupling_mm_per_s": -0.06, "Vzz_1e21_V_per_m2": -0.81, "asymmetry": 0, "Vzz_axis": "along c"}, "Ru2": {"isomer_shift_mm_per_s": -0.1, "quadrupole_coupling_mm_per_s": 0.05, "Vzz_1e21_V_per_m2": 0.71, "asymmetry": 0, "Vzz_axis": "along c"}}, "mean_isomer_shift_mm_per_s": -0.11}, "structure": {"cell": {"a": 3.205, "c": 9.618}, "sites": [["Sc", "2g", 0, 0, 0.3358], ["Hf", "1a", 0, 0, 0], ["Ru", "1d", 0.5, 0.5, 0.5], ["Ru", "2h", 0.5, 0.5, 0.1637]], "relaxed_in": "r²SCAN", "starting_structure": "a calculated one from the Alexandria database"}, "ground_state": {"method": "r²SCAN", "program": "dft", "energy_above_hull_meV_per_atom": 4, "magnetic_order": "none"}, "notes_on_the_results": {"notes": ["At Ru2, a coarser mesh of k-points changes the quadrupole coupling by 0.01 mm/s.", "By Löwdin's projections, Ru1's d orbitals hold 7.62 electrons, and dxy + dx²−y² − (dxz + dyz)/2 − dz² is 0.00, with z along the axis of Vzz; Ru2's d orbitals hold 7.52 electrons, and dxy + dx²−y² − (dxz + dyz)/2 − dz² is 0.00, with z along the axis of Vzz. These counts move charge from anions to cations, so they compare only between sites with like neighbours, and to about 0.03 electron. A positive imbalance makes Vzz more positive, but uneven p orbitals, which aren't counted, often outweigh it."]}, "run_times": {"this_property": ["r²SCAN single point with electric field gradients (6 atoms, 3,888 k-points): 15 s on 16 vCPUs (AMD EPYC).", "r²SCAN single point with electric field gradients (6 atoms, 1,960 k-points): 17 s on 4 vCPUs (AMD EPYC).", "r²SCAN single point (6 atoms, 864 k-points): 17 s on 4 vCPUs (AMD EPYC).", "Together these used 6.3 vCPU-minutes."]}}